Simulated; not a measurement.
{"formula": "La2RuRh4B4", "space_group": "Fmmm", "property": "orbital make-up of the electronic states", "method": {"name": "r²SCAN, with Löwdin's projections of the states", "program": "our DFT code", "known_error": "In our tests on 61 crystals, our DFT code and VASP agreed within 0.05 eV on a centre and 1 point on a share nine times in ten, but another choice of orbitals often changes a share by 10 to 60% of itself, and typically moves a centre by 0.1 eV, or by 0.3 for an early metal's d and 0.7 for a metal's p."}, "notes": ["Our DFT code projects the states on free atoms' orbitals, made orthogonal by Löwdin's method, and our own script averages over energy, so counts and shares are approximate.", "A shell's centre is the mean energy of the middle 80% of its filled states, over all its element's atoms, and its marks are the means around their 10% and 90% points. Its count includes its share of the bonds, so a formally empty shell has one too.", "Energies are from the Fermi level, and states are counted down to −12 eV, or −17 for La 5d and B 2p. A shell may have gaps between its marks, so its centre is a mean and needn't be a level. Weight in a distant band can pull a mark far out, and the centre too.", "Densities of states are of both spins, and are converged to about 5%, except beside narrow peaks and in dips. Those at the Fermi level are averaged over about 0.1 eV, so beside a steep edge they take in its tail.", "The rest of the states lies in shells that aren't named, such as most elements' outer s, or in no orbital, as between the atoms. Most metals' empty p shells aren't projected on, so their neighbours' counts and shares take in part of that weight.", "The d shell of La is wide enough to take in part of the neighbours' states, so its weight in the filled states and at the Fermi level can be too high.", "The f shell of La is empty in the free atom, so its count is mixed in from other states, and its weight in the filled states and at the Fermi level depends much on the projection."], "structure": {"cell": {"a": 5.494, "b": 10.084, "c": 11.296}, "sites": [["La", "8i", 0, 0, 0.3577], ["Ru", "4a", 0, 0, 0], ["Rh", "8e", 0.25, 0.25, 0], ["Rh", "8f", 0.25, 0.25, 0.25], ["B", "16m", 0, 0.1608, 0.1286]], "relaxed_in": "r²SCAN", "starting_structure": "a calculated one, made by putting other elements into a structure from the Materials Project or the Crystallography Open Database and relaxing it with the learned potential PET-OMat"}, "values": {"filled_shells": {"La 5d": {"electrons_per_atom": 2.0, "centre_eV": -3.04, "lower_mark_eV": -7.3, "upper_mark_eV": -0.6}, "La 4f": {"electrons_per_atom": 0.2, "centre_eV": -2.19, "lower_mark_eV": -5.2, "upper_mark_eV": -0.5}, "Ru 4d": {"electrons_per_atom": 7.2, "centre_eV": -2.61, "lower_mark_eV": -5.6, "upper_mark_eV": -1.1}, "Rh 4d": {"electrons_per_atom": 8.1, "centre_eV": -3.44, "lower_mark_eV": -6.2, "upper_mark_eV": -1.4}, "B 2p": {"electrons_per_atom": 2.3, "centre_eV": -3.87, "lower_mark_eV": -6.2, "upper_mark_eV": -1.0}}, "states_at_the_fermi_level_per_eV_per_atom": 0.15, "mean_states_per_eV_per_atom_in_ranges_from_the_fermi_level": {"−1.5 to 0 eV": 0.49, "−0.3 to 0 eV": 0.15, "0 to 0.3 eV": 0.14, "0 to 1.5 eV": 0.47}, "shares_at_the_fermi_level_percent": {"La 5d": 30, "Rh 4d": 24, "B 2p": 22, "Ru 4d": 10, "La 4f": 4, "the rest": 10}, "states_at_the_fermi_level_per_eV_per_atom_of_its_element": {"La 5d": 0.24, "La 4f": 0.033, "Ru 4d": 0.16, "Rh 4d": 0.096, "B 2p": 0.086}}, "ground_state": {"method": "r²SCAN", "program": "our DFT code", "energy_above_hull_meV_per_atom": 0, "magnetic_order": "none"}, "notes_on_the_results": {"notes": ["Within 1.5 eV of the Fermi level the density of states, per eV and atom and averaged over about 0.1 eV, is highest (1.43) at the lower end of that range. Within 1.5 eV of the Fermi level it is lowest (0.14) at +0.10 eV."]}, "run_times": {"this_property": ["Our DFT code, r²SCAN single point with density of states (11 atoms, 8×8×8 k-mesh, 15×15×15 k-mesh for the density of states): 43 s on 16 vCPUs (AMD EPYC)."]}}